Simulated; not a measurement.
{"formula": "ZnNiP2O7", "space_group": "P2_1/c", "property": "relaxed structure and formation energy", "method": {"name": "r²SCAN+U (U = 2.4 eV on Ni)", "program": "dft", "known_error": "On oxides and halides with a U in our tests, it missed measured formation enthalpies by 0.03 eV per atom and volumes by 1% on average. Its competing phases and elements may have used any of our builds. Put on one zero, their energies agreed within 0.13 meV per atom in nine of ten, but about one magnetic run in fifty ended in another state."}, "notes": ["A learned potential took the relaxation's first steps, and DFT finished it. No distortion of lower symmetry was looked for, except any that an order of spins or orbitals brings, so the crystal may be unstable against one.", "The hull is built from a list of measured and predicted phases of these elements, in the same method. Most of those were relaxed by a learned potential and then loosely by DFT, which in a few left the potential's cell as it was.", "The energies of the metals with a U, and of O₂, F₂ and Cl₂, each have a shift that is fitted to measured formation enthalpies.", "A label such as P1 counts that element's sites, in the structure's order.", "The formation energy is relative to hcp Zn, Ni's fitted energy, black P (measured enthalpies usually start from red P or else from white P, which lies higher) and O₂'s fitted energy.", "The relaxed crystal is itself among the listed phases, one from the Materials Project.", "Its gap is called direct or indirect in the zone of the magnetic cell, which is twice as large as the crystal's primitive cell and folds its bands.", "In our tests on oxides of divalent Mn or Ni, the gap in r²SCAN with a U was mostly too narrow, by up to 1.8 eV.", "r²SCAN+U can choose the wrong magnetic order, or give one to a crystal that really has none."], "structure": {"cell": {"a": 6.955, "b": 8.29, "c": 9.008, "beta": 113.64}, "sites": [["Zn", "4e", 0.1956, 0.0559, 0.3187], ["Ni", "4e", 0.2709, 0.075, 0.8911], ["P", "4e", 0.0291, 0.726, 0.9676], ["P", "4e", 0.4403, 0.7297, 0.2589], ["O", "4e", 0.0225, 0.0905, 0.6573], ["O", "4e", 0.0552, 0.6106, 0.4], ["O", "4e", 0.1276, 0.2347, 0.4525], ["O", "4e", 0.2466, 0.6689, 0.1009], ["O", "4e", 0.3812, 0.2392, 0.2989], ["O", "4e", 0.3894, 0.613, 0.8164], ["O", "4e", 0.4786, 0.5921, 0.3802]], "relaxed_in": "r²SCAN+U (U = 2.4 eV on Ni)", "before_relaxation": {"source": "a calculated one from the Materials Project", "space_group": "P2_1/c", "cell": {"a": 7.026, "b": 8.389, "c": 9.098, "beta": 113.27}, "sites": [["Zn", "4e", 0.1952, 0.0578, 0.3179], ["Ni", "4e", 0.2702, 0.074, 0.8903], ["P", "4e", 0.0308, 0.7278, 0.9685], ["P", "4e", 0.4399, 0.7324, 0.2596], ["O", "4e", 0.0203, 0.0917, 0.6549], ["O", "4e", 0.0557, 0.6095, 0.3997], ["O", "4e", 0.1263, 0.2374, 0.4521], ["O", "4e", 0.2476, 0.673, 0.1012], ["O", "4e", 0.3807, 0.2415, 0.2974], ["O", "4e", 0.3916, 0.6102, 0.8167], ["O", "4e", 0.4758, 0.5949, 0.3801]]}}, "values": {"formation_energy_eV_per_atom": -2.194, "energy_above_hull_meV_per_atom": 0, "band_gap_eV": 4.32, "gap_is_direct": true, "least_direct_gap_eV": 4.32, "density_g_per_cm3": 4.16, "volume_Å3_per_atom": 10.81, "magnetic_order": "antiferromagnetic", "kind_of_order_is_decided_in_this_method": true, "net_moment_μB_per_formula_unit": 0.0, "dimensions_of_bonding": 3, "is_polar": false, "nearest_neighbours_Å": {"P–O": 1.5, "Zn–O": 1.95, "Ni–O": 2.03}, "neighbours": {"Zn": "5 O at 1.95 to 2.09 Å", "Ni": "6 O at 2.03 to 2.17 Å [NiO₆ octahedron, angles 77 to 109°]", "P1 and P2": "4 O at 1.50 to 1.60 Å", "O1, O2, O3 and O5": "1 P at 1.53 Å, 1 Zn at 2.02 to 2.09 Å and 1 Ni at 2.04 to 2.17 Å", "O4": "2 P at 1.58 and 1.60 Å (142° apart)", "O6": "1 P at 1.50 Å and 1 Zn at 1.95 Å (P–O–Zn 153°)", "O7": "1 P at 1.53 Å and 2 Ni at 2.03 and 2.10 Å"}, "shortest_distances_of_other_pairs_Å": {"Zn–Ni": 3.13, "Ni–Ni": 3.25}, "lowest_mixture_of_other_formulas": [{"formula": "Ni2P2O7", "space_group": "P2_1/c", "share_of_atoms": 0.5, "formation_energy_eV_per_atom": -2.1, "structure_is_from": "the Materials Project"}, {"formula": "Zn2P2O7", "space_group": "Pbcm", "share_of_atoms": 0.5, "formation_energy_eV_per_atom": -2.282, "structure_is_from": "the Materials Project"}], "energy_above_that_mixture_meV_per_atom": -3}, "notes_on_the_results": {"notes": ["Through its 5 O, Zn shares edges with 2 Ni, and corners with 5 P. Through its 6 O, Ni shares edges with 2 Zn and 1 Ni, and corners with 6 P. Through its 4 O, P1 shares corners with 3 Zn, 3 Ni and 1 P (P–O–P 142°). Through its 4 O, P2 shares corners with 2 Zn, 3 Ni and 1 P (P–O–P 142°).", "The Zn₂P₂O₇ in the mixture lies 3 meV per atom below a measured form, which is in space group C2/c (COD 2310787).", "Another structure of this formula, one from the Materials Project in space group P-1, lies 13 meV per atom above the crystal.", "Occupations of the d shells' natural orbitals, out of 1 for each spin, with U = 2.4 eV on Ni: Ni, majority 1.00 × 5 and minority 1.00 × 3, 0.12, 0.10."]}, "run_times": {"relaxation_and_ground_state": ["The learned potential PET-OMat, first guess at the structure, which DFT may not use (44 atoms): 8 s on 4 vCPUs (Intel Xeon).", "r²SCAN+U single point, 2 runs (44 atoms, spin-polarised): 29 s (24 k-points) and 94 s (96 k-points) on 4 vCPUs.", "r²SCAN+U single point, 2 runs (spin-polarised): 36 s (44 atoms, 90 k-points) and 65 s (88 atoms, 48 k-points) on 16 vCPUs.", "r²SCAN+U relaxation (44 atoms, 24 k-points, spin-polarised, 6 steps): 42 s on 16 vCPUs (AMD EPYC).", "r²SCAN+U single point, 17 runs: from 11 s (44 atoms, 24 k-points, light settings) to 92 s (44 atoms, 96 k-points, spin-polarised) on 16 vCPUs (AMD EPYC), summing to 6.3 min.", "r²SCAN+U single point with band energies, 2 runs (88 atoms, 48 k-points, spin-polarised): 95 s (bands at 21 k-points) and 3.0 min (bands at 44 k-points) on 16 vCPUs.", "Together these used 3.7 vCPU-hours."]}}